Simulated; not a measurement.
{"formula": "Nb3O5", "space_group": "Cc", "property": "refractive index and optical absorption", "method": {"name": "r²SCAN by independent particles, moved to HSE06's gap, without excitons, local fields, phonons or spin–orbit coupling", "program": "dft", "known_error": "We have no test on magnets, and in our tests on 54 other crystals with direct gaps over 1.2 eV, it missed the refractive index measured below the gap by 3% on average."}, "notes": ["The onsets share the error of HSE06's gap. We have no test on such magnets, and in our tests on 44 magnetic insulators of 3d metals HSE06 missed the measured gap by 0.7 eV on average.", "The remaining notes are on the crystal's structure and ground state.", "r²SCAN can choose the wrong magnetic order, or give one to a crystal that really has none."], "caution": "Some of these results are doubtful; see the notes after them.", "values": {"refractive_index_at_long_wavelengths": 4.28, "electronic_permittivity": 18.3, "refractive_index_at_589_nm": 2.99, "refractive_index_at_589_nm_by_polarisation": {"at 5° from c": 2.29, "nearly perpendicular to the bc plane": 2.97, "along b": 3.61}, "birefringence_at_long_wavelengths": 1.158, "birefringence_at_589_nm": 1.327, "abbe_number": null, "onset_of_direct_absorption_at_1_per_μm_eV": 0.81, "onset_above_band_gap_eV": 0.06, "onset_of_direct_absorption_at_10_per_μm_eV": 0.88, "direct_absorption_at_589_nm_per_μm": 37, "efficiency_of_an_ideal_solar_cell_0.5_μm_thick_by_direct_absorption_percent": 23.1}, "structure": {"cell": {"a": 10.638, "b": 5.107, "c": 7.794, "beta": 116.32}, "sites": [["Nb", "4a", 0, 0.0205, 0], ["Nb", "4a", 0.1033, 0.4645, 0.1779], ["Nb", "4a", 0.2176, 0.0091, 0.3718], ["O", "4a", 0.0056, 0.1523, 0.2572], ["O", "4a", 0.1104, 0.3185, 0.9321], ["O", "4a", 0.1991, 0.1718, 0.6224], ["O", "4a", 0.3054, 0.3452, 0.3462], ["O", "4a", 0.4191, 0.1577, 0.0308]], "relaxed_in": "r²SCAN", "starting_structure": "a guess, made by putting other elements into another crystal's structure, and relaxing or resizing it with learned potentials"}, "ground_state": {"method": "r²SCAN", "program": "dft", "energy_above_hull_meV_per_atom": 116, "magnetic_order": "antiferromagnetic"}, "notes_on_the_results": {"notes": ["Every transition is moved up by 0.55 eV, which makes the least direct gap 0.81 eV, as in HSE06. The band gap in HSE06 is 0.74 eV, and without phonons nothing is absorbed between the two.", "The transition across r²SCAN's least direct gap is weak: its Kane energy 2|p|²/m is 0.12 eV, as a mean over polarisations. No transition at that point up to 3.0 eV higher has a mean Kane energy of 1 eV. But absorption is strong just above that gap, so the transition across the least direct gap doesn't describe the edge.", "The polarisations' onsets lie close together: their spread, from where one reaches 1 per μm to where all do, is 0.05 eV.", "Up to 8 eV, the mean ε₂, smoothed, has peaks of 23 at 1.1 eV, 9.4 at 3.5 eV and 5.2 at 6.5 eV.", "Light of 589 nm lies above the direct gap, so the index there is the real part of a complex one, which we haven't tested and which can change fast with the wavelength. The mean index doesn't rise from 656 nm to 486, where it is 2.90 and 2.76, so it has no Abbe number.", "Sunlight (AM1.5G) offers 58.1 mA/cm² above the band gap of 0.74 eV, of which a film 500 nm thick on a mirror, with no reflection at its front, absorbs 54.1 by direct transitions. With only the radiative loss of a perfect absorber with that gap, a film's efficiency would be 23.1%. That is as uncertain as the absorption near the edge.", "The shift exceeds the gap that it corrects, so the strength of the absorption near the edge is uncertain. Where that absorption is strong, the index is uncertain too, even at long wavelengths. In a magnet one shift for all transitions is crude, and those within an ion's own shell, which colour many such crystals, are missing.", "HSE06 can hold up moments and open a false gap in a compound of a 4d or 5d metal that is really a metal, as many ruthenates and molybdates are.", "The remaining notes are on the crystal's structure and ground state.", "Another structure of this formula, one built by analogy in space group P2_1/c, lies 30 meV per atom below the crystal.", "In r²SCAN, a gap as narrow as this crystal's is often half the real one, or less."]}, "run_times": {"this_property": ["HSE06 single point with band energies, 3 runs (32 atoms, 24 k-points, spin-polarised): from 2.8 min (bands at 5 k-points) to 3.2 min (bands at 8 k-points) on 16 vCPUs (AMD EPYC), summing to 9.0 min.", "PBEsol+U single point, 2 runs (32 atoms, 9 k-points, spin-polarised): 13 to 16 s each on 4 vCPUs (AMD EPYC).", "PBEsol+U search for the lowest filling of the orbitals (32 atoms, 9 k-points, spin-polarised, light settings): 2.5 min on 4 vCPUs (AMD EPYC).", "HSE06 single point with band energies (32 atoms, 24 k-points, bands at 8 k-points, spin-polarised): 14 min on 16 vCPUs (AMD EPYC).", "r²SCAN single point with independent-particle optics, 2 runs (32 atoms, 96 k-points, spin-polarised): 2.8 min (1 k-point for the optics, 97 empty bands) and 29 min (146 empty bands) on 16 vCPUs.", "Together these used 15 vCPU-hours."]}}